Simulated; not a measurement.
{"formula": "BePo", "space_group": "F-43m", "property": "spin–orbit splittings at the band edges", "method": {"name": "r²SCAN with spin–orbit coupling", "program": "dft", "known_error": "In our tests on 11 semiconductors with no atom heavier than tellurium, r²SCAN's split-off energies were typically 5% under the measured ones (in Carrier and Wei, arXiv:cond-mat/0403409), while its gaps are usually too narrow, and its spin splittings have had only one test against measurement (Sakano et al., arXiv:1205.3005)."}, "notes": ["The bands, and so the gap, were made self-consistent with spin–orbit coupling, with no atom moved.", "The remaining notes are on the crystal's structure and ground state.", "Nearly all the compounds of Po from which the hull is built are copies of like elements' compounds, so a missing competing phase is likelier than usual.", "Without spin–orbit coupling, the gap in r²SCAN of a compound of Pb, Bi or Po can be far wider than the real one, as it is in PbTe and Bi₂Te₃.", "With spin–orbit coupling a gap in r²SCAN is usually too narrow, so it needn't be nearer the real one than the gap without."], "structure": {"cell": {"a": 5.87}, "sites": [["Be", "4a", 0, 0, 0], ["Po", "4c", 0.25, 0.25, 0.25]], "relaxed_in": "r²SCAN", "starting_structure": "a calculated one from the Materials Cloud three-dimensional crystals database, as copied in the data set Massive Atomic Diversity"}, "values": {"r²SCAN_gap_without_the_coupling_eV": 1.97, "r²SCAN_gap_with_the_coupling_eV": 1.19, "valence_top_at": "Γ", "conduction_bottom_at": "X", "valence_split_off_energy_eV": 2.88, "valence_spin_splitting_meV": 0, "conduction_spin_splitting_meV": 0, "conduction_spin_splitting_coefficient_α_eV_Å": "under 0.05"}, "ground_state": {"method": "r²SCAN", "program": "dft", "energy_above_hull_meV_per_atom": 0, "magnetic_order": "none"}, "notes_on_the_results": {"notes": ["Without the coupling, the valence edge at Γ is a threefold level. With it, the edge there is fourfold, counting spins, and a twofold level lies 2.88 eV lower, which is the split-off energy.", "Without the coupling, the conduction edge isn't a threefold level that lies clear of the other bands, so it gets no split-off energy.", "Spins at the valence edge: the band's two branches lie within 1 meV of each other. At Γ the level is fourfold, or nearly, so no one linear coefficient describes it.", "Spins at the conduction edge: the band's two branches lie within 1 meV of each other. Near X they have no splitting that is linear in k, or one with a coefficient under 0.05 eV Å. The fit gives about 0.022, which is too small to be resolved here."]}, "run_times": {"this_property": ["r²SCAN+SOC single point with band energies (2 atoms, 6×6×6 k-mesh, with a search for the band edges over many further k-points): 14 s on 4 vCPUs (AMD EPYC)."]}}